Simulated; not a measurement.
{"formula": "CaZn2As2", "space_group": "P-3m1", "property": "point defect", "of": {"defect": "O on As's site"}, "method": {"name": "HSE06 supercell at one k-point, with the atoms held where r²SCAN left them after a search in PBEsol, and corrected for its size", "program": "VASP 6.6.1, with our DFT code for the band gap and the permittivities, and pydefect 0.10.1 for the correction", "known_error": "Twenty donors' levels were 0.13 eV from measured ones on average, but the eight deeper than 0.1 eV were 0.3 off and the worst 1.2."}, "notes": ["Charges from +1 to −1 were calculated, in a supercell of 50 atoms whose images lie 10.0 Å apart. There, at one mean-value k-point, away from Γ, VASP relaxed twelve defect structures with PBEsol, and then, with r²SCAN, the best at each charge that the defect held. A relaxation stops, often at its first step in the second functional, once it is predicted to gain under 4 meV more in the first or 8 meV in the second, and that gain is counted. One that runs out of steps may have up to 50 meV left. The size correction (after Kumagai and Oba) uses a static permittivity of 18 to 21 by axis.", "Only the nearest neighbours are listed, so longer bonds may be left out."], "values": {"host_band_gap_eV": 1.28, "stable_charges": [1, -1], "transition_levels": [{"charges": "+1/-1", "above_valence_band_eV": 0.66, "below_conduction_band_eV": 0.62}]}, "structure": {"cell": {"a": 4.146, "c": 6.99}, "sites": [["Ca", "1a", 0, 0, 0], ["Zn", "2d", "1/3", "2/3", 0.3691], ["As", "2d", "1/3", "2/3", 0.7404]], "relaxed_in": "r²SCAN", "starting_structure": "a measured one from the Crystallography Open Database"}, "ground_state": {"method": "r²SCAN", "program": "our DFT code", "energy_above_hull_meV_per_atom": 0, "magnetic_order": "none"}, "notes_on_the_results": {"notes": ["VASP then ran HSE06 on three of the defect's structures and on the perfect cell, with the atoms held. Those are the states that were stable in r²SCAN or might become so, and the hybrid hasn't tested any other charge. The valence-band top is the perfect cell's highest level, moved by r²SCAN's step from its k-point to the true top, and the gap of 1.3 eV is HSE06's by our DFT code.", "As the Fermi level rises through the gap, the defect's charge goes from +1 to −1. (+1/−1) lies 0.66 eV above the valence-band top and 0.62 eV below the conduction-band bottom. It takes more than one electron at once (negative U), and there the charge 0 lies 0.11 eV higher.", "Counting from the valence-band top, the study from r²SCAN's energies, in the same gap, has (+1/−1) at 0.56 eV.", "At a charge of +1, it has 1 Zn at 2.09 Å and 3 Ca at 2.32 Å, where As had 4 Zn at 2.51 to 2.60 Å and 3 Ca at 3.00 Å (of which 3 Zn are now 3.53 to 3.58 Å away), and lies 0.8 Å off the site, and one Ca atom has moved 0.8 Å towards the defect's site. At a charge of −1, it has 2 Zn at 2.01 to 2.04 Å and 2 Ca at 2.21 to 2.28 Å, where As had 4 Zn at 2.51 to 2.60 Å and 3 Ca at 3.00 Å (of which 1 Ca is now 3.72 Å away and 2 Zn are now 3.34 to 3.51 Å away), and lies 1.0 Å off the site, and one Zn atom has moved 1.5 Å towards the defect's site.", "The remaining notes are on the crystal's structure and ground state.", "At its size, the gap in r²SCAN is typically 20 to 40% too narrow, by our tests, and can be under half the real one."]}, "run_times": {"this_property": ["Our DFT code, r²SCAN single point (5 atoms, 144 k-points): 6 s on 4 vCPUs (AMD EPYC).", "Our DFT code, HSE06 single point with band energies (5 atoms, 196 k-points, bands at 1 k-point): 22 s on 16 vCPUs (AMD EPYC).", "Our DFT code, r²SCAN single point with band energies (5 atoms, 240 k-points, bands at 4 k-points): 5 s on 4 vCPUs (AMD EPYC).", "Our DFT code, r²SCAN DFPT Γ-point phonons, permittivity and Born charges with their ground state (5 atoms, 243 k-points, 1,125-point k-mesh for the density and further k-points of its own for the field's response): 39 s on 16 vCPUs (AMD EPYC).", "pydefect, finite-size charge corrections, 13 runs: 2 to 3 s each on 4 vCPUs (AMD EPYC), summing to 31 s.", "Its runs, timed or not, include those on the perfect crystal, and the semilocal search for the defect's structures."]}}